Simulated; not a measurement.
{"formula": "ErFeO3", "space_group": "Pnma", "property": "the electronic and static permittivities, Born charges and optical vibrations at Γ", "method": {"name": "the dielectric response, starting from the crystal as relaxed in revPBE+D3", "program": "our DFT code", "run_in": "revPBE+D3", "as_run": ["Our DFT code calculated the response to a field and the vibrations at Γ by perturbation theory in revPBE+D3, for the relaxed crystal, in its magnetic order."], "by_quantity": ["birefringence: revPBE+D3, of the electrons alone, at long wavelengths; in size", "refractive index: revPBE+D3, of the electrons alone, at long wavelengths"], "in_general": "Perturbation theory gives the electronic permittivity and, except in most magnets, the Born charges. Where it can't take the ground state's functional, another stands in. Harmonic vibrations give the ions' part. Against measurements, r²SCAN's electronic permittivity was typically 5% off (HSE06's 2%), at worst 31% high or 66% low, and the top frequency 3%. Across 120 crystals, r²SCAN's static permittivity was typically 4% off below 20, and 21% above. Our DFT code gives the electrons' response and force constants. A repeat uses VASP. Our own scripts take slopes where runs give only forces or Berry phases, impose symmetry and sum rules, find the modes, and apply Gonze and Lee's formulas.", "caveats": ["In our tests r²SCAN's ε∞ was 7% above measurement in GaAs, but 29% in Cu₂O, whose band edge has d states.", "Our PAW files hold the 4f electrons of Er in the core, as those of a trivalent ion, so its 4f moments and levels are left out unless a method treats that shell by name."]}, "notes": ["Our DFT code calculated the response to a field and the vibrations at Γ by perturbation theory in revPBE+D3, for the relaxed crystal, in its magnetic order."], "caution": "Some of these results are doubtful; see the notes after them.", "values": {"electronic_permittivity": 11.39, "static_permittivity": 46.4, "refractive_index": 3.375, "birefringence": 0.224, "lowest_optical_vibration_at_Γ_in_cm⁻¹": 64, "highest_vibration_at_Γ_without_the_longitudinal_shift_in_cm⁻¹": 565, "highest_vibration_at_Γ_with_the_longitudinal_shift_in_cm⁻¹": 568}, "structure": {"cell": {"a": 5.612, "b": 7.573, "c": 5.216}, "sites": [["Er", "4c", 0.0751, 0.25, 0.4776], ["Fe", "4a", 0, 0, 0], ["O", "4c", 0.457, 0.25, 0.6195], ["O", "8d", 0.1923, 0.5604, 0.6895]], "relaxed_in": "revPBE+D3", "starting_structure": "a measured one from the Crystallography Open Database"}, "notes_on_the_results": {"notes": ["Electronic permittivity ε∞, with the ions held: 12.14 along a, 11.39 along b and 10.64 along c, with a mean of 11.39. Well below the gap and above the vibrations, the mean gives a refractive index of 3.375, and the birefringence is 0.224. In revPBE+D3, whose gaps are usually too narrow, the least direct gap is only 0.62 eV, so the index and the figures that follow from it may be too large. In our tests r²SCAN's ε∞ was 7% above measurement in GaAs, but 29% in Cu₂O, whose band edge has d states.", "Born charges in e, as means over directions: Er +3.86 (principal values +3.59, +3.70 and +4.28), Fe +4.99, O1 −2.95 (principal values −3.81, −2.94 and −2.10), O2 −2.95 (principal values −3.98, −2.54 and −2.32).", "Static permittivity, with the ions free and the cell held: 46.9 along a, 51.1 along b and 41.1 along c, with a mean of 46.4. Of the 35.0 that the ions add to the mean, 5.75 comes from the vibration at 207 cm⁻¹ (kinetic energy 60% Fe and 36% O), 5.47 from that at 216 cm⁻¹ (65% O, 25% Fe and 10% Er) and 3.91 from that at 138 cm⁻¹ (44% O, 28% Er and 28% Fe). The lowest vibration that adds 0.1 or more is at 96 cm⁻¹ (76% Er and 21% Fe), and adds 0.21. The polar vibrations' mean frequency, weighted by what each adds and taken over inverse squares, is 195 cm⁻¹.", "Optical vibrations at Γ, without the longitudinal shift, run from 64 to 565 cm⁻¹, and number 57. The lowest one's kinetic energy is 76% Er and 15% O, and the highest one's 100% O. With the field that a long polar wave brings, the highest frequency in any direction is 568 cm⁻¹, and that vibration's kinetic energy is 89% O."], "on_the_method": {"caveats": ["In revPBE+D3, whose gaps are usually too narrow, the least direct gap is only 0.62 eV, so the index and the figures that follow from it may be too large."]}}, "run_times": {"this_calculation": ["Our DFT code, revPBE+D3 DFPT Γ-point phonons, permittivity and Born charges with their ground state (20 atoms, 180 k-points, 960-point k-mesh for the field's response in a reduced basis, spin-polarised): 91 min on 16 vCPUs (Intel Xeon)."]}}